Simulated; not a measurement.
{"series": "HfO2 with n Sr on cation sites and n anion vacancies, in a cell of 32 formula units, as a (111) film at 0% strain", "what_changes": "the number n", "about": "These values are gathered from the members' own records, and the series may have further members that aren't given here. A pair of members is compared in the methods that have both. The methods disagree on it if two put it in opposite orders, each by more than any stated margin, and it's otherwise too close to tell if one is within that margin. Signs are counted likewise. A percentage is null where the mean size is within the margin. Agreement between methods doesn't show that they're right.", "quantities": [{"quantity": "the monoclinic (P2₁/c) phase's energy over that of the polar phase in the film's named orientation, in meV per formula unit", "methods_and_checks": ["DFT, from structures that the learned potential PET-MAD proposed. Each semilocal functional has its own relaxations, and any other method is a single point on those of r²SCAN+rVV10. A film is a bulk cell, strained from its own composition's stress-free polar phase. This phase takes its lowest orientation on that plane in r²SCAN+rVV10, while the polar one that it's set against isn't turned. The other methods mostly keep that orientation, which needn't be their lowest. The nearest checks against measurements follow, for r²SCAN+rVV10. The tetragonal phase's energy over the monoclinic's at 0 K, against the heats of that change in hot HfO2 and ZrO2: 28% too high on 2 values (mark 30%); the change is 98% off. This missed our marks. Whether the dopants with which one lab found a high remanent polarisation (Y, La, Sr, Ba, Nd, Sm and Er) favour polar over monoclinic HfO2, at 6.25%, more than those with a low one (Al, Ga, In, Mg, Co and Ni): 42 of 42 pairs go the right way. This met our marks. The order within either group wasn't tested. Which way HfO2's phases move with more Y, Sr, Ba, Mg or Ce, against experiment: 5 of 6 go the right way. This met our marks. The wrong one is Mg's."], "members": [{"member": "n = 0 (Hf32O64)", "note": "Its own record lists a doubt. The cell that is listed as the monoclinic phase is strongly distorted, and lies 28% of the way to the tetragonal phase.", "r²SCAN": 24.4, "PBEsol": 35.7, "LDA": 58.4, "HSE06": 9.7}, {"member": "n = 1 (Hf31SrO63)", "note": "A cell that was begun as the Pbcn phase ended nearest to the monoclinic one, 9.2 meV per formula unit lower in r²SCAN+rVV10, and isn't counted. Its own record lists a doubt. The cell that is listed as the monoclinic phase is strongly distorted, and lies 27% of the way to the polar phase.", "r²SCAN": 30.4, "LDA": 63.3, "HSE06": 15.6}, {"member": "n = 2 (Hf30Sr2O62)", "note": "Its own record lists a doubt. The cell that is listed as the monoclinic phase is strongly distorted, and lies 38% of the way to the tetragonal phase. In LDA, the monoclinic phase relaxed to a structure nearer to the tetragonal phase.", "r²SCAN": 21.7, "PBEsol": 29.6, "HSE06": 6.3}]}, {"quantity": "the tetragonal (P4₂/nmc) phase's energy over that of the polar phase in the film's named orientation, in meV per formula unit", "methods_and_checks": ["DFT, from structures that the learned potential PET-MAD proposed. Each semilocal functional has its own relaxations, and any other method is a single point on those of r²SCAN+rVV10. A film is a bulk cell, strained from its own composition's stress-free polar phase. This phase takes its lowest orientation on that plane in r²SCAN+rVV10, while the polar one that it's set against isn't turned. The other methods mostly keep that orientation, which needn't be their lowest. The nearest checks against measurements follow, for r²SCAN+rVV10. The tetragonal phase's energy over the monoclinic's at 0 K, against the heats of that change in hot HfO2 and ZrO2: 28% too high on 2 values (mark 30%); the change is 98% off. This missed our marks. Whether the dopants with which one lab found a high remanent polarisation (Y, La, Sr, Ba, Nd, Sm and Er) favour polar over monoclinic HfO2, at 6.25%, more than those with a low one (Al, Ga, In, Mg, Co and Ni): 42 of 42 pairs go the right way. This met our marks. The order within either group wasn't tested. Which way HfO2's phases move with more Y, Sr, Ba, Mg or Ce, against experiment: 5 of 6 go the right way. This met our marks. The wrong one is Mg's."], "members": [{"member": "n = 0 (Hf32O64)", "r²SCAN+rVV10": 81.8, "r²SCAN": 83.0, "PBEsol": 75.9, "LDA": 69.6, "HSE06": 77.7}, {"member": "n = 1 (Hf31SrO63)", "note": "No value, as the tetragonal phase distorted past our own limits for counting it as that phase."}, {"member": "n = 2 (Hf30Sr2O62)", "note": "Its own record lists a doubt. The cell that is listed as tetragonal is so only on average. It has distorted with the cell's own period, and only 31% of the Hf and Zr that could have eight bonds keep them. An undistorted tetragonal phase would lie higher. In r²SCAN, the tetragonal phase distorted past our own limits for counting it as that phase. In PBEsol, the tetragonal phase distorted past our own limits for counting it as that phase.", "LDA": -21.8, "HSE06": -20.8}]}, {"quantity": "the best-oriented polar phase's energy over that of the polar phase in the film's named orientation, in meV per formula unit", "methods_and_checks": ["DFT, from structures that the learned potential PET-MAD proposed. Each semilocal functional has its own relaxations, and any other method is a single point on those of r²SCAN+rVV10. A film is a bulk cell, strained from its own composition's stress-free polar phase. This phase takes its lowest orientation on that plane in r²SCAN+rVV10, while the polar one that it's set against isn't turned. The other methods mostly keep that orientation, which needn't be their lowest. The nearest checks against measurements follow, for r²SCAN+rVV10. The tetragonal phase's energy over the monoclinic's at 0 K, against the heats of that change in hot HfO2 and ZrO2: 28% too high on 2 values (mark 30%); the change is 98% off. This missed our marks. Whether the dopants with which one lab found a high remanent polarisation (Y, La, Sr, Ba, Nd, Sm and Er) favour polar over monoclinic HfO2, at 6.25%, more than those with a low one (Al, Ga, In, Mg, Co and Ni): 42 of 42 pairs go the right way. This met our marks. The order within either group wasn't tested. Which way HfO2's phases move with more Y, Sr, Ba, Mg or Ce, against experiment: 5 of 6 go the right way. This met our marks. The wrong one is Mg's."], "members": [{"member": "n = 0 (Hf32O64)", "r²SCAN+rVV10": 0.0, "r²SCAN": 0.0, "PBEsol": 0.0, "LDA": 0.0, "HSE06": 0.0}, {"member": "n = 1 (Hf31SrO63)", "r²SCAN+rVV10": 0.0, "r²SCAN": 0.0, "PBEsol": 0.0, "LDA": 0.0, "HSE06": 0.0}, {"member": "n = 2 (Hf30Sr2O62)", "r²SCAN+rVV10": 0.0, "r²SCAN": 0.0, "PBEsol": 0.0, "LDA": 0.0, "HSE06": 0.0}], "agreement": {"margin": 2.0, "all methods": {"on_each_member's_sign": {"agree": 0, "disagree": 0, "too_close_to_tell": 3}, "on_each_pair's_order": {"agree": 0, "disagree": 0, "too_close_to_tell": 3}}, "r²SCAN against r²SCAN+rVV10": {"on_each_member's_sign": {"agree": 0, "disagree": 0, "too_close_to_tell": 3}, "on_each_pair's_order": {"agree": 0, "disagree": 0, "too_close_to_tell": 3}, "mean_difference": 0.0, "mean_absolute_difference_as_percent_of_the_mean_size": null, "mean_absolute_difference_in_changes_between_members_as_percent_of_their_mean_size": null}, "PBEsol against r²SCAN+rVV10": {"on_each_member's_sign": {"agree": 0, "disagree": 0, "too_close_to_tell": 3}, "on_each_pair's_order": {"agree": 0, "disagree": 0, "too_close_to_tell": 3}, "mean_difference": 0.0, "mean_absolute_difference_as_percent_of_the_mean_size": null, "mean_absolute_difference_in_changes_between_members_as_percent_of_their_mean_size": null}, "LDA against r²SCAN+rVV10": {"on_each_member's_sign": {"agree": 0, "disagree": 0, "too_close_to_tell": 3}, "on_each_pair's_order": {"agree": 0, "disagree": 0, "too_close_to_tell": 3}, "mean_difference": 0.0, "mean_absolute_difference_as_percent_of_the_mean_size": null, "mean_absolute_difference_in_changes_between_members_as_percent_of_their_mean_size": null}, "HSE06 against r²SCAN+rVV10": {"on_each_member's_sign": {"agree": 0, "disagree": 0, "too_close_to_tell": 3}, "on_each_pair's_order": {"agree": 0, "disagree": 0, "too_close_to_tell": 3}, "mean_difference": 0.0, "mean_absolute_difference_as_percent_of_the_mean_size": null, "mean_absolute_difference_in_changes_between_members_as_percent_of_their_mean_size": null}}}, {"quantity": "the polar phase's gap, in eV", "methods_and_checks": ["DFT, from structures that the learned potential PET-MAD proposed. Each semilocal functional has its own relaxations, and any other method is a single point on those of r²SCAN+rVV10. A film is a bulk cell, strained from its own composition's stress-free polar phase. The gap counts a defect's level. The nearest checks against measurements follow. The HSE06 gap, against a film of Hf0.5Zr0.5O2: 6% too high on 1 value (mark 10%). This met our marks."], "members": [{"member": "n = 0 (Hf32O64)", "r²SCAN+rVV10": 4.98, "r²SCAN": 4.98, "PBEsol": 4.38, "LDA": 4.37, "HSE06": 6.14}, {"member": "n = 1 (Hf31SrO63)", "r²SCAN+rVV10": 4.16, "r²SCAN": 4.21, "PBEsol": 3.68, "LDA": 3.64, "HSE06": 5.29}, {"member": "n = 2 (Hf30Sr2O62)", "r²SCAN+rVV10": 4.08, "r²SCAN": 4.14, "PBEsol": 3.6, "LDA": 3.56, "HSE06": 5.19}], "agreement": {"margin": 0.03, "all methods": {"on_each_member's_sign": {"agree": 3, "disagree": 0}, "on_each_pair's_order": {"agree": 3, "disagree": 0}}, "r²SCAN against r²SCAN+rVV10": {"on_each_member's_sign": {"agree": 3, "disagree": 0}, "on_each_pair's_order": {"agree": 3, "disagree": 0}, "mean_difference": 0.0367, "mean_absolute_difference_as_percent_of_the_mean_size": 0.8, "mean_absolute_difference_in_changes_between_members_as_percent_of_their_mean_size": 6.7}, "PBEsol against r²SCAN+rVV10": {"on_each_member's_sign": {"agree": 3, "disagree": 0}, "on_each_pair's_order": {"agree": 3, "disagree": 0}, "mean_difference": -0.52, "mean_absolute_difference_as_percent_of_the_mean_size": 11.8, "mean_absolute_difference_in_changes_between_members_as_percent_of_their_mean_size": 13.3}, "LDA against r²SCAN+rVV10": {"on_each_member's_sign": {"agree": 3, "disagree": 0}, "on_each_pair's_order": {"agree": 3, "disagree": 0}, "mean_difference": -0.55, "mean_absolute_difference_as_percent_of_the_mean_size": 12.5, "mean_absolute_difference_in_changes_between_members_as_percent_of_their_mean_size": 10.0}, "HSE06 against r²SCAN+rVV10": {"on_each_member's_sign": {"agree": 3, "disagree": 0}, "on_each_pair's_order": {"agree": 3, "disagree": 0}, "mean_difference": 1.13, "mean_absolute_difference_as_percent_of_the_mean_size": 25.7, "mean_absolute_difference_in_changes_between_members_as_percent_of_their_mean_size": 5.6}}}, {"quantity": "the barrier to uniform reversal by the tetragonal structure, in meV per formula unit", "methods_and_checks": ["DFT, from structures that the learned potential PET-MAD proposed. Each semilocal functional has its own relaxations, and any other method is a single point on those of r²SCAN+rVV10. A film is a bulk cell, strained from its own composition's stress-free polar phase. A barrier is its top over the starting state, so it leaves out the larger climb from any lower structure on the way. Barriers have no measured values. The nearest checks against measurements follow, for r²SCAN+rVV10. The steepest slope of a uniform reversal's energy against its polarisation, on the route where it's least, against the coercive fields along c of (111) HfO2 films with Ce, Y or Zr: 7.7 times as large on 5 values (mark 50%). This missed our marks. Films switch by nuclei and moving walls."], "members": [{"member": "n = 0 (Hf32O64)", "r²SCAN+rVV10": 86.2, "r²SCAN": 85.0, "PBEsol": 80.4, "LDA": 79.7, "HSE06": 81.0}, {"member": "n = 1 (Hf31SrO63)", "r²SCAN+rVV10": 67.6, "r²SCAN": 66.8, "PBEsol": 62.6, "LDA": 64.7, "HSE06": 63.7}, {"member": "n = 2 (Hf30Sr2O62)", "r²SCAN+rVV10": 75.7, "r²SCAN": 72.6, "PBEsol": 67.3, "LDA": 67.8, "HSE06": 67.7}], "agreement": {"margin": 2.0, "all methods": {"on_each_member's_sign": {"agree": 3, "disagree": 0}, "on_each_pair's_order": {"agree": 3, "disagree": 0}}, "r²SCAN against r²SCAN+rVV10": {"on_each_member's_sign": {"agree": 3, "disagree": 0}, "on_each_pair's_order": {"agree": 3, "disagree": 0}, "mean_difference": -1.7, "mean_absolute_difference_as_percent_of_the_mean_size": 2.2, "mean_absolute_difference_in_changes_between_members_as_percent_of_their_mean_size": 12.4}, "PBEsol against r²SCAN+rVV10": {"on_each_member's_sign": {"agree": 3, "disagree": 0}, "on_each_pair's_order": {"agree": 3, "disagree": 0}, "mean_difference": -6.4, "mean_absolute_difference_as_percent_of_the_mean_size": 8.4, "mean_absolute_difference_in_changes_between_members_as_percent_of_their_mean_size": 18.3}, "LDA against r²SCAN+rVV10": {"on_each_member's_sign": {"agree": 3, "disagree": 0}, "on_each_pair's_order": {"agree": 3, "disagree": 0}, "mean_difference": -5.77, "mean_absolute_difference_as_percent_of_the_mean_size": 7.5, "mean_absolute_difference_in_changes_between_members_as_percent_of_their_mean_size": 26.9}, "HSE06 against r²SCAN+rVV10": {"on_each_member's_sign": {"agree": 3, "disagree": 0}, "on_each_pair's_order": {"agree": 3, "disagree": 0}, "mean_difference": -5.7, "mean_absolute_difference_as_percent_of_the_mean_size": 7.5, "mean_absolute_difference_in_changes_between_members_as_percent_of_their_mean_size": 22.0}}}, {"quantity": "the barrier to uniform reversal across the cation planes, in meV per formula unit", "methods_and_checks": ["DFT, from structures that the learned potential PET-MAD proposed. Each semilocal functional has its own relaxations, and any other method is a single point on those of r²SCAN+rVV10. A film is a bulk cell, strained from its own composition's stress-free polar phase. A barrier is its top over the starting state, so it leaves out the larger climb from any lower structure on the way. Barriers have no measured values. The nearest checks against measurements follow, for r²SCAN+rVV10. The steepest slope of a uniform reversal's energy against its polarisation, on the route where it's least, against the coercive fields along c of (111) HfO2 films with Ce, Y or Zr: 7.7 times as large on 5 values (mark 50%). This missed our marks. Films switch by nuclei and moving walls."], "members": [{"member": "n = 0 (Hf32O64)", "r²SCAN+rVV10": 171.1, "r²SCAN": 184.4, "PBEsol": 173.4, "LDA": 171.7, "HSE06": 200.3}, {"member": "n = 1 (Hf31SrO63)", "r²SCAN+rVV10": 161.7, "r²SCAN": 173.0, "PBEsol": 161.8, "LDA": 158.9, "HSE06": 187.5}, {"member": "n = 2 (Hf30Sr2O62)", "r²SCAN+rVV10": 145.3, "r²SCAN": 153.7, "PBEsol": 144.6, "LDA": 145.0, "HSE06": 164.8}], "agreement": {"margin": 2.0, "all methods": {"on_each_member's_sign": {"agree": 3, "disagree": 0}, "on_each_pair's_order": {"agree": 3, "disagree": 0}}, "r²SCAN against r²SCAN+rVV10": {"on_each_member's_sign": {"agree": 3, "disagree": 0}, "on_each_pair's_order": {"agree": 3, "disagree": 0}, "mean_difference": 11.0, "mean_absolute_difference_as_percent_of_the_mean_size": 6.9, "mean_absolute_difference_in_changes_between_members_as_percent_of_their_mean_size": 19.0}, "PBEsol against r²SCAN+rVV10": {"on_each_member's_sign": {"agree": 3, "disagree": 0}, "on_each_pair's_order": {"agree": 3, "disagree": 0}, "mean_difference": 0.567, "mean_absolute_difference_as_percent_of_the_mean_size": 0.6, "mean_absolute_difference_in_changes_between_members_as_percent_of_their_mean_size": 11.6}, "LDA against r²SCAN+rVV10": {"on_each_member's_sign": {"agree": 3, "disagree": 0}, "on_each_pair's_order": {"agree": 3, "disagree": 0}, "mean_difference": -0.833, "mean_absolute_difference_as_percent_of_the_mean_size": 0.8, "mean_absolute_difference_in_changes_between_members_as_percent_of_their_mean_size": 13.2}, "HSE06 against r²SCAN+rVV10": {"on_each_member's_sign": {"agree": 3, "disagree": 0}, "on_each_pair's_order": {"agree": 3, "disagree": 0}, "mean_difference": 24.8, "mean_absolute_difference_as_percent_of_the_mean_size": 15.6, "mean_absolute_difference_in_changes_between_members_as_percent_of_their_mean_size": 37.6}}}, {"quantity": "the barrier on the lowest free path found, in meV per formula unit", "methods_and_checks": ["DFT, from structures that the learned potential PET-MAD proposed. Each semilocal functional has its own relaxations, and any other method is a single point on those of r²SCAN+rVV10. A film is a bulk cell, strained from its own composition's stress-free polar phase. A barrier is its top over the starting state, so it leaves out the larger climb from any lower structure on the way. On a free path the rows of atoms needn't reverse in step, so its barrier depends on the cell's size. The main method is r²SCAN+rVV10. The other methods have only the saddle that is highest in the main one. Barriers have no measured values. The nearest checks against measurements follow, for r²SCAN+rVV10. The steepest slope of a uniform reversal's energy against its polarisation, on the route where it's least, against the coercive fields along c of (111) HfO2 films with Ce, Y or Zr: 7.7 times as large on 5 values (mark 50%). This missed our marks. Films switch by nuclei and moving walls."], "members": [{"member": "n = 0 (Hf32O64)", "r²SCAN+rVV10": 62.4, "r²SCAN": 66.7, "PBEsol": 61.2, "LDA": 61.1}, {"member": "n = 1 (Hf31SrO63)", "r²SCAN+rVV10": 50.8, "r²SCAN": 49.7, "PBEsol": 46.7, "LDA": 50.7, "HSE06": 48.0}, {"member": "n = 2 (Hf30Sr2O62)", "r²SCAN+rVV10": 24.3, "r²SCAN": 29.5, "PBEsol": 26.3, "LDA": 24.6, "HSE06": 32.6}]}, {"quantity": "the polarisation that reverses by the tetragonal structure, in μC/cm²", "methods_and_checks": ["DFT, from structures that the learned potential PET-MAD proposed. Each semilocal functional has its own relaxations, and any other method is a single point on those of r²SCAN+rVV10. A film is a bulk cell, strained from its own composition's stress-free polar phase. The nearest checks against measurements follow, for r²SCAN+rVV10. The polarisation by the tetragonal route, against spontaneous ones inferred from Y-doped HfO2 films: 12% off on 3 values (mark 20%). This met our marks. That polarisation, against √3 times the remanent one of (111) HfO2 films with Ce, Y or Zr: 2.1 times as large on 5 values (mark 20%); the changes are 46% off; 2 of 2 go the right way. This missed our marks. A remanent value counts only the part of a film that is polar and switches."], "members": [{"member": "n = 0 (Hf32O64)", "r²SCAN+rVV10": 53.9, "r²SCAN": 52.1, "PBEsol": 54.4, "LDA": 56.8}, {"member": "n = 1 (Hf31SrO63)", "r²SCAN+rVV10": 49.3, "r²SCAN": 47.6, "PBEsol": 49.7}, {"member": "n = 2 (Hf30Sr2O62)", "r²SCAN+rVV10": 41.5, "r²SCAN": 40.1, "PBEsol": 42.2, "LDA": 43.8}]}, {"quantity": "the polarisation that reverses across the cation planes, in μC/cm²", "methods_and_checks": ["DFT, from structures that the learned potential PET-MAD proposed. Each semilocal functional has its own relaxations, and any other method is a single point on those of r²SCAN+rVV10. A film is a bulk cell, strained from its own composition's stress-free polar phase. The nearest checks against measurements follow, for r²SCAN+rVV10. The polarisation by the tetragonal route, against spontaneous ones inferred from Y-doped HfO2 films: 12% off on 3 values (mark 20%). This met our marks. That polarisation, against √3 times the remanent one of (111) HfO2 films with Ce, Y or Zr: 2.1 times as large on 5 values (mark 20%); the changes are 46% off; 2 of 2 go the right way. This missed our marks. A remanent value counts only the part of a film that is polar and switches."], "members": [{"member": "n = 0 (Hf32O64)", "r²SCAN+rVV10": 68.1, "r²SCAN": 69.3, "PBEsol": 67.7, "LDA": 67.4}, {"member": "n = 1 (Hf31SrO63)", "r²SCAN+rVV10": 65.9, "r²SCAN": 67.1, "PBEsol": 65.7, "LDA": 65.4}, {"member": "n = 2 (Hf30Sr2O62)", "r²SCAN+rVV10": 63.2, "r²SCAN": 64.5, "PBEsol": 63.3, "LDA": 63.0}], "agreement": {"margin": 0.3, "all methods": {"on_each_member's_sign": {"agree": 3, "disagree": 0}, "on_each_pair's_order": {"agree": 3, "disagree": 0}}, "r²SCAN against r²SCAN+rVV10": {"on_each_member's_sign": {"agree": 3, "disagree": 0}, "on_each_pair's_order": {"agree": 3, "disagree": 0}, "mean_difference": 1.23, "mean_absolute_difference_as_percent_of_the_mean_size": 1.9, "mean_absolute_difference_in_changes_between_members_as_percent_of_their_mean_size": 2.0}, "PBEsol against r²SCAN+rVV10": {"on_each_member's_sign": {"agree": 3, "disagree": 0}, "on_each_pair's_order": {"agree": 3, "disagree": 0}, "mean_difference": -0.167, "mean_absolute_difference_as_percent_of_the_mean_size": 0.4, "mean_absolute_difference_in_changes_between_members_as_percent_of_their_mean_size": 10.2}, "LDA against r²SCAN+rVV10": {"on_each_member's_sign": {"agree": 3, "disagree": 0}, "on_each_pair's_order": {"agree": 3, "disagree": 0}, "mean_difference": -0.467, "mean_absolute_difference_as_percent_of_the_mean_size": 0.7, "mean_absolute_difference_in_changes_between_members_as_percent_of_their_mean_size": 10.2}}}]}